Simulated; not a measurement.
{"formula": "Sr3CoON2", "space_group": "P4/mmm", "property": "lattice thermal conductivity", "of": {"temperature_K": 600}, "method": {"name": "the phonons' Boltzmann equation with three-phonon, four-phonon and isotope scattering but none by spins, and wave-like tunnelling between branches, on forces from r²SCAN", "program": "The DFT code, phono3py 4.13 and FourPhonon 1.3, with our own scripts for the force constants", "known_error": "In our test of r²SCAN near 300 K on 7 crystals with such strongly damped phonons, it was typically a factor of 1.4 from the measured value, and mostly too low. None of those was a metal or a magnet, or held hydrogen."}, "notes": ["The crystal is taken as perfectly ordered, and any mixing of its elements on one kind of site, as in a solid solution, would usually lower the conductivity, and greatly if their masses differ widely.", "The conductivity is a mean over directions, for the perfect lattice as it is at 0 K, whether or not that survives to this temperature.", "The force constants were fitted to the forces in 48 randomly displaced supercells, with Born charges found by perturbation theory with PBEsol+U, on the crystal as relaxed in that, with a U of 3.32 eV on Co.", "The strongest bonds set the cubic forces' share, which says little of a loosely held atom.", "The carriers' medians are weighted by the heat that each mode carries, and that of the free path needn't be the product of the other two. These medians follow whichever modes still carry the heat, so more scattering can raise them.", "Branches are counted from the lowest at each wavevector.", "The phonons' mesh has 1,575 wavevectors, and a listed mode's share of the heat is that of all its equivalent wavevectors together. The modes nearest Γ also stand for the longer waves that the mesh misses, so their shares, and those of the lowest frequencies, depend on the mesh. The four-phonon rates are sampled at random, so the lifetime and share of a mode that is scattered mostly that way can be far off.", "Tunnelling between branches is in the conductivity, and is left out of the shares of the heat and of the medians.", "An element's sites are numbered in the order in which the structure lists them.", "The heat capacity and the diffusivity too are the vibrations' alone.", "Wavevectors q are in the reciprocal axes of the conventional cell.", "The remaining notes are on the crystal's structure and ground state.", "r²SCAN can choose the wrong magnetic order, or give one to a crystal that really has none."], "caution": "Some of these results are doubtful; see the notes after them.", "structure": {"cell": {"a": 3.778, "c": 8.894}, "sites": [["Sr", "1a", 0, 0, 0], ["Sr", "2h", 0.5, 0.5, 0.2824], ["Co", "1b", 0, 0, 0.5], ["O", "1c", 0.5, 0.5, 0], ["N", "2g", 0, 0, 0.3006]], "relaxed_in": "r²SCAN", "starting_structure": "a calculated one, made by putting other elements into a structure from the Materials Project or the Crystallography Open Database and relaxing it with the learned potential PET-OMat"}, "values": {"conductivity_W_per_m_K": 2.7, "conductivity_by_axis_W_per_m_K": {"a": 2.5, "b": 2.5, "c": 3.0}, "isotopically_pure_conductivity_W_per_m_K": 2.7, "conductivity_in_100_nm_grains_W_per_m_K": 2.2, "conductivity_by_axis_within_one_100_nm_grain_W_per_m_K": {"a": 2.1, "b": 2.1, "c": 2.4}, "frequency_below_which_heat_is_carried_in_100_nm_grains_cm-1": {"50%": 87, "90%": 185}, "percent_of_heat_by_the_lowest_three_branches_in_100_nm_grains": 55, "lattice_thermal_diffusivity_mm2_per_s": 1.2, "isochoric_heat_capacity_MJ_per_m3_K": 2.19, "heat_carriers": {"median_free_path_nm": 11, "median_speed_km_per_s": 2.8, "median_lifetime_ps": 3.5, "percent_of_heat_capacity_that_carries_half_the_heat": 1.6}, "frequency_below_which_heat_is_carried_cm-1": {"50%": 72, "90%": 165}, "percent_of_heat_by_frequency_cm-1": {"0 to 50": 36, "50 to 100": 30, "100 to 150": 19, "150 to 200": 7, "200 to 250": 0, "250 to 300": 1, "300 to 350": 2, "over 350": 3}, "percent_of_heat_by_branch": {"1": 27, "2": 19, "3": 18, "4": 5, "5": 7, "6": 3, "7 to 21": 22}, "modes_that_carry_the_most_heat": [{"branch": 3, "at": "q = (1/15, 0, 1/7)", "equivalent_wavevectors": 8, "frequency_cm-1": 43, "speed_km_per_s": 5.4, "lifetime_ps": 12, "percent_of_heat": 4.0}, {"branch": 1, "at": "q = (1/15, 0, 0)", "equivalent_wavevectors": 4, "frequency_cm-1": 17, "speed_km_per_s": 2.9, "lifetime_ps": 62, "percent_of_heat": 3.5}, {"branch": 3, "at": "q = (1/15, 0, 0)", "equivalent_wavevectors": 4, "frequency_cm-1": 30, "speed_km_per_s": 5.1, "lifetime_ps": 16, "percent_of_heat": 2.7}, {"branch": 1, "at": "q = (1/15, 1/15, 1/7)", "equivalent_wavevectors": 8, "frequency_cm-1": 29, "speed_km_per_s": 2.9, "lifetime_ps": 30, "percent_of_heat": 2.5}, {"branch": 1, "at": "q = (0, 0, 1/7)", "equivalent_wavevectors": 2, "frequency_cm-1": 16, "speed_km_per_s": 2.9, "lifetime_ps": 76, "percent_of_heat": 1.9}, {"branch": 2, "at": "q = (0, 0, 1/7)", "equivalent_wavevectors": 2, "frequency_cm-1": 16, "speed_km_per_s": 2.9, "lifetime_ps": 76, "percent_of_heat": 1.9}, {"branch": 2, "at": "q = (1/15, 1/15, 0)", "equivalent_wavevectors": 4, "frequency_cm-1": 24, "speed_km_per_s": 2.8, "lifetime_ps": 42, "percent_of_heat": 1.9}, {"branch": 1, "at": "q = (1/15, 1/15, 0)", "equivalent_wavevectors": 4, "frequency_cm-1": 24, "speed_km_per_s": 2.8, "lifetime_ps": 40, "percent_of_heat": 1.8}], "heat_capacity_weighted_anharmonic_linewidth_percent_of_frequency": 7.2, "cubic_forces_at_classical_thermal_displacements_percent_of_harmonic": 28, "four_phonon_percent_of_heat_carrying_phonons_scattering": 19, "tunnelling_percent_of_conductivity": 12}, "ground_state": {"method": "r²SCAN", "program": "dft", "energy_above_hull_meV_per_atom": 8, "magnetic_order": "antiferromagnetic"}, "notes_on_the_results": {"notes": ["The forces are those of the antiferromagnetic state that was calculated, at 0 K. Its spins then have less symmetry than the crystal, so the fit averages the force constants over their domains, and misses the harmonic forces by 1.6%. Heat that the spins carry is left out, and so is their scattering of phonons. That scattering would lower the lattice's part, above all where the spins are disordered. In our test at 300 K, MnF₂, MnO and MnTe, and NiO and Fe₂O₃ with a U, came out at 0.7 to 1.4 times their measured conductivities, but Cr₂O₃ at 3.4 times.", "The conductivity would be 27% higher without four-phonon scattering, and 1% lower in the relaxation-time approximation.", "Our own correction for the longest sound waves, which phono3py's mesh samples poorly, gives 9% of the conductivity.", "The grains' walls are taken to scatter every phonon. The conductivity in grains includes 0.31 W/(m K) of tunnelling, which was calculated again with the walls' scattering added to the modes' widths. The values by axis within one grain include tunnelling.", "Tunnelling isn't calculated again for the mean values without four-phonon scattering and with one isotope of each element, but is held at 0.31 W/(m K).", "By the fitted force constants, the lowest optical mode at Γ is 94 cm⁻¹, moving the atoms mostly perpendicular to c, with 91% of its kinetic energy on Sr (91% on Sr2); and the lowest mode of the waves that double the cell, at Z, is 47 cm⁻¹, moving the atoms mostly perpendicular to c, with 90% of its kinetic energy on Sr (48% on Sr1 and 43% on Sr2). A mode can be low because its atoms are heavy, so these shares needn't show which atom is held most loosely.", "At 600 K its phonons are strongly damped. Heat then also shifts their frequencies, which is left out, and can change the value by a third or more.", "A separate calculation of its harmonic spectrum, by frozen waves, found no imaginary mode at its own wavevectors.", "The remaining notes are on the crystal's structure and ground state.", "Without a U, the gap in r²SCAN of a compound with moments on an open d shell can be several times too narrow."]}, "run_times": {"this_property": ["Drawing of randomly displaced supercells: 1 s on 4 vCPUs (Intel Xeon).", "r²SCAN single point, 54 runs (spin-polarised): from 26 s (42 atoms, 2×2×2 k-mesh) to 2.6 min (70 atoms, 18 k-points) on 16 vCPUs, summing to 52 min.", "PBEsol+U single point, 5 runs (14 atoms, spin-polarised): from 6 s (24 k-points, light settings) to 18 s (150 k-points) on 4 vCPUs (AMD EPYC), summing to 56 s.", "PBEsol+U search for the lowest filling of the orbitals, 2 runs (14 atoms, 12 k-points, spin-polarised, light settings): 5 to 8 s each on 4 vCPUs (AMD EPYC).", "PBEsol+U relaxation (14 atoms, 40 k-points, spin-polarised, 6 steps): 19 s on 4 vCPUs (AMD EPYC).", "PBEsol+U single point with band energies, 2 runs (14 atoms, 150 k-points, spin-polarised): 11 s (bands at 25 k-points) and 16 s (bands at 66 k-points) on 16 vCPUs (AMD EPYC).", "PBEsol+U DFPT permittivity and Born charges with their ground state (14 atoms, 112 k-points, further k-points of its own for the field's response, spin-polarised): 74 s on 16 vCPUs (AMD EPYC).", "phono3py and FourPhonon, phonon Boltzmann transport with three-phonon scattering and randomly sampled four-phonon processes, after a fit of force constants to given forces (7 atoms, 1,575 three-phonon q-points): 2.6 min on 16 vCPUs (AMD EPYC).", "Together these used 15 vCPU-hours."]}}